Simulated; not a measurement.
{"formula": "InGa3Sb4", "space_group": "P-43m", "property": "surface energy and band edges", "of": {"face": "(2 1 0)", "terminations": ["half a plane of Sb, with InGa at 0.62 Å beneath it as cut", "half a plane of Sb, with Sb at 0.09 Å and 2 Ga at 0.76 Å beneath it as cut"]}, "method": {"name": "r²SCAN+rVV10 on a slab, with HSE06 for the band edges that are marked so", "program": "dft", "known_error": "We haven't tested such a face's values against measurement."}, "notes": ["The surface stress is rough: in our test on one face of a metal, it went from 0.8 to 1.9 N/m with the mesh and the thickness.", "The cut leaves half of one plane on each side, and a face that ends in a whole plane can have very different values.", "The cut breaks 6.4 Ga–Sb (2.66 Å) and 2.9 In–Sb (2.78 Å) bonds per nm², for the two new faces together.", "The slab's two sides differ, so its energy and stress are their means, and any pair of numbers is in the order of the terminations.", "The slab is bare and stoichiometric. A learned potential (PET-OMat) chose its cut and starting positions, from which r²SCAN+rVV10 relaxed it, with its middle held. A reconstruction may have been missed.", "The remaining notes are on the crystal's structure and ground state.", "With spin–orbit coupling a gap in r²SCAN+rVV10 is usually too narrow, so it needn't be nearer the real one than the gap without."], "caution": "Some of these results are doubtful; see the notes after them.", "structure": {"cell": {"a": 6.211}, "sites": [["In", "1a", 0, 0, 0], ["Ga", "3c", 0, 0.5, 0.5], ["Sb", "4e", 0.2583, 0.2583, 0.2583]], "relaxed_in": "r²SCAN+rVV10", "starting_structure": "an ordered model of a disordered alloy, made by putting other elements into a structure from the Materials Project or the Crystallography Open Database and relaxing it with the learned potential PET-OMat", "slab": {"atoms": 96, "thickness_A": 16.7, "surface_cell": {"a": 12.42, "b": 13.89, "gamma": 90.0}}}, "values": {"mean_surface_energy_J_per_m2": 0.8, "ionisation_energy_eV": null, "electron_affinity_eV": null, "mean_tensile_surface_stress_averaged_over_directions_N_per_m": 1.3, "outer_atoms_move_out_from_slab_middle_A": [{"Sb": -0.08}, {"Sb": -0.04}]}, "ground_state": {"method": "r²SCAN+rVV10", "program": "dft", "energy_above_hull_meV_per_atom": 14, "magnetic_order": "none"}, "notes_on_the_results": {"notes": ["Once relaxed, the slab seems to have an electric field inside, which tilts its levels from one face to the other. So its levels are unreliable, and aren't given as values.", "Relaxing forms new In–Ga bonds of 2.75 Å.", "It moves In atoms by up to 1.7 Å, so the values are of a face that has rearranged, and may no longer end as it was cut.", "The slab has next to no gap, because its faces have states of their own or charge passes between them. Moments or a larger reconstruction could open a gap and lower the energy.", "The values leave out spin–orbit coupling, which takes the crystal's gap from 0.19 to 0.00 eV, and can move both band edges. If it inverts the bands, the real face may have states that cross the gap.", "Another cut of this face gives 0.85 J/m².", "Another cut of this face, which the learned potential puts about as low or lower, wasn't calculated to the end or failed a check.", "The remaining notes are on the crystal's structure and ground state.", "In r²SCAN+rVV10, a gap as narrow as this crystal's is often half the real one, or less."]}, "run_times": {"this_property": ["The learned potential PET-OMat, first guess at the structure, which DFT may not use (8 atoms): 8 s on 4 vCPUs (Intel Xeon).", "The learned potential PET-OMat, screening and relaxations of candidate slabs, 3 runs (at most 128 atoms): from 75 s (1 face) to 5.4 min (9 faces) on 16 vCPUs (AMD EPYC), summing to 8.2 min.", "r²SCAN+rVV10 single point, 17 runs: from 14 s (24 atoms, 25 k-points, cell with vacuum) to 6.7 min (96 atoms, 20 k-points, cell with vacuum) on 16 vCPUs (AMD EPYC), summing to 30 min.", "r²SCAN+rVV10 single point, 6 runs: from 11 s (8 atoms, 150 k-points) to 76 s (8 atoms, 864 k-points) on 4 vCPUs (AMD EPYC), summing to 3.2 min.", "r²SCAN+rVV10 relaxation in a fixed cell, 9 runs (cell with vacuum): from 11 s (24 atoms, 16 k-points, 4 steps) to 6.7 min (96 atoms, 9 k-points, 6 steps) on 16 vCPUs (AMD EPYC), summing to 20 min.", "r²SCAN+rVV10 single point with band energies, 4 runs (cell with vacuum): from 26 s (32 atoms, 25 k-points, bands at 11 k-points) to 8.5 min (96 atoms, 20 k-points, bands at 14 k-points) on 16 vCPUs (AMD EPYC), summing to 16 min.", "r²SCAN+rVV10 single point with band energies, 2 runs (8 atoms, bands at 1 k-point): 5 s (54 k-points) and 6 s (5×5×5 k-mesh) on 4 vCPUs (AMD EPYC).", "HSE06 single point with band energies, 2 runs (8 atoms, 54 k-points, bands at 2 k-points): 25 to 32 s each on 16 vCPUs (AMD EPYC).", "HSE06 single point, 2 runs (24 atoms, cell with vacuum): 8.1 min (9 k-points) and 9.9 min (6 k-points) on 16 vCPUs (AMD EPYC).", "HSE06 single point, 2 runs (64 atoms, 4 k-points, cell with vacuum): 72 min to 2.5 h each on 32 vCPUs.", "Together these used 145 vCPU-hours.", "These runs were for 5 cuts of its faces together."]}}